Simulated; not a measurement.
{"step": "RuO(dmbd)* → RuO* + dmbd*", "abbreviations": {"dmbd": "2,3-dimethylbutadiene, C6H10"}, "face": "Ru(0001)", "about": "Part of a network of reactions for the thermal atomic layer deposition of Ru on itself. The slab was cut from the crystal at rev-vdW-DF2's lattice (a = 2.711, c = 4.276 Å), and is 6.4 Å thick, with its lowest 50% of atoms held. In rev-vdW-DF2's tests of this slab with Cl, CO and an adatom, a finer k-mesh than the energies' moved an energy of adsorption by up to 0.01 eV (0.5%), a wider cell (where the site was the same) by 0.01 eV (0.6%), and more held layers by 0.07 eV (3.3%), where the percentages are of those energies' mean size.", "method": "Plane-wave PAW DFT in our DFT code. rev-vdW-DF2 made the structures and vibrations, from starts that learned potentials proposed, and r²SCAN+rVV10, optB88-vdW and RPBE are single points on those structures. optB88-vdW is close kin to rev-vdW-DF2, so their agreement shows little, and RPBE has no dispersion, so it binds large fragments too weakly. A star marks what is adsorbed. Each fragment is alone in its cell on a clean face, where a film that grows is crowded and rough. Energies are electronic, with no zero-point energy unless they say so. The slab is Ru64, with its lowest 32 atoms held, in a cell of 1.02 nm² by 25 Å, with a dipole correction. Its k-mesh is 2×2 shifted for structures and 3×3 shifted for energies, which are extrapolated from a Gaussian smearing of 0.2 eV. Each energy had a search for lower electronic states. rev-vdW-DF2's also tested for a magnet, and the other methods have spin only where it found one. Wavenumbers are with the slab held still, so by the reduced mass the stretch of a bond to one of its atoms is too low, by up to about half where that atom is much the lighter. Reactants and products are each at their lowest found, and apart, from runs that aren't among those timed here. Atoms count as bonded within 1.22 times the sum of their covalent radii plus 0.1 Å, and hollows of different stacking aren't told apart.", "search": "The learned potential PET-MAD began 32 scans, and refined the lowest. Another learned potential climbed from 32 copies of the lowest tops. DFT tried 1 of the lowest paths, and a lower one may exist. Moves between sites and conformers are taken to be faster than the step. One calculator jumped between all these structures, which is the likely cause of any warning on its trajectory's energy.", "known_errors": ["Against 15 barriers of small molecules on Ru, Rh, Ir and NiAl, derived from measurements (three are those of functionals that match molecular beams, one of them RPBE), the mean absolute error was 0.41 eV (46% of the mean size) in rev-vdW-DF2, 0.50 (55%) in r²SCAN+rVV10, 0.35 (39%) in optB88-vdW and 0.16 (18%) in RPBE. On average rev-vdW-DF2 put the 7 from the gas 0.56 eV (77%) too low, the 5 splittings on the surface 0.29 eV (31%) too low and the 3 recombinations 0.28 eV (22%) too high. In rev-vdW-DF2, 29 differences between them of over 0.2 eV (0.87 on average) were 58% off, and 86% had the right sign. So rev-vdW-DF2 missed our pass mark (0.2 eV and 25%, with differences under 50% off and 85% right in sign). RPBE met it. Trends between faces are barely tested. No measured case had a halogen, a precursor or a large ligand, or was on Mo or a silicide.", "In all 26 whole reactions that were checked against tabulated enthalpies (of metal halides, carbonyls and RuO₄), all four methods put the way from the gaseous precursor to the film too far uphill, by a mean 1.6 to 1.9 eV a molecule (47% to 57% of the mean size). Their spread doesn't show this error, and how it's shared among the steps is unknown.", "A random 162 steps were searched again on PET-MAD alone, about three times as hard and from another seed. In rev-vdW-DF2 its top was over 0.1 eV lower (about 14% of a typical barrier) in 24, and that much higher in 11. Only 10 of the lower ones were converged saddles that lead to the products, and those were at most 0.5 eV lower.", "As a test of the program alone, VASP made r²SCAN+rVV10 single points on the same structures for 1099 steps of smaller fragments without spin. Its barriers differed from our DFT code's by a mean 0.004 eV (0.6% of their mean size), and by at most 0.03."], "top_above_the_reactants_eV": {"rev-vdW-DF2": 0.77, "r²SCAN+rVV10": 0.79, "optB88-vdW": 0.98, "RPBE": 1.47, "range": "0.70 eV, 70% of their mean size (0.21 eV without RPBE)"}, "reaction_energy_eV": {"rev-vdW-DF2": -0.24, "r²SCAN+rVV10": -0.22, "optB88-vdW": 0.0, "RPBE": 0.05, "range": "0.29 eV, 227% of their mean size (0.24 eV without RPBE)", "signs": "differ, but only by RPBE's"}, "rates": {"about": "By transition-state theory, at kT/h over the highest in free energy of the top and the two sides, with no tunnelling, diffusion or count of equivalent paths. Where two fragments meet, a constant is per site, and is to be multiplied by both coverages. The adsorbate's atoms vibrate harmonically on a rigid slab, with imaginary modes and those under 50 cm⁻¹ raised to that, which understates the entropy of what is loosely bound.", "°C": [200, 300, 400], "forward": {"rev-vdW-DF2_zero_point_change_to_the_top_eV": -0.13, "rev-vdW-DF2_prefactor_over_the_top_at_300_°C_per_s": "2.4e+11", "log10_rate_constant_per_s": {"rev-vdW-DF2": [4.6, 5.8, 6.6], "r²SCAN+rVV10": [4.4, 5.6, 6.5], "optB88-vdW": [2.4, 3.9, 5.1], "RPBE": [-2.8, -0.3, 1.4], "range": [7.4, 6.1, 5.2], "range_without_RPBE": [2.2, 1.9, 1.5]}}, "backward": {"rev-vdW-DF2_zero_point_change_to_the_top_eV": -0.04, "rev-vdW-DF2_prefactor_over_the_top_at_300_°C_per_s": "1.4e+12", "log10_rate_constant_per_s": {"rev-vdW-DF2": [1.7, 3.6, 4.9], "r²SCAN+rVV10": [1.8, 3.6, 4.9], "optB88-vdW": [2.1, 3.9, 5.2], "RPBE": [-2.6, 0.0, 1.9], "range": [4.7, 3.9, 3.3], "range_without_RPBE": [0.4, 0.3, 0.3]}}}, "in_rev-vdW-DF2": {"apart": {"RuO(dmbd)*": "Ru to 3 Ru; O to 3 Ru", "RuO*": "Ru to 3 Ru", "dmbd*": "C to 2 Ru; H to 1 Ru (×2); C to 1 Ru (×2); C to 3 Ru"}, "along_the_path": {"before": {"eV_against_the_top_on_the_structures_mesh": -0.31, "parting_Ru1–C14_Å": 2.55, "bonded": "Ru to 3 Ru; C to 2 Ru; C to 1 Ru (×3); O to 1 Ru"}, "top": {"eV_against_the_top_on_the_structures_mesh": 0.0, "parting_Ru1–C14_Å": 2.82, "bonded": "Ru to 3 Ru; C to 2 Ru; H to 1 Ru; C to 1 Ru (×2); C to 3 Ru; O to 1 Ru"}, "after": {"eV_against_the_top_on_the_structures_mesh": -0.05, "parting_Ru1–C14_Å": 3.02, "bonded": "Ru to 3 Ru; C to 2 Ru (×2); H to 1 Ru (×2); C to 1 Ru (×2); O to 1 Ru"}}, "at_the_top": {"bonds_to_the_slab_Å": {"Ru1–Ru(s)": [2.37, 2.37, 2.56], "C2–Ru(s)": [2.23, 2.31], "H3–Ru(s)": [1.98], "C5–Ru(s)": [2.23], "C10–Ru(s)": [2.25], "C11–Ru(s)": [2.37, 2.42, 2.52], "O18–Ru(s)": [1.99]}, "own_bonds_Å": {"C2–H3": 1.15, "C2–C5": 1.5, "C5–C6": 1.52, "C5–C10": 1.49, "C10–C11": 1.48, "C10–C14": 1.51, "Ru1–O18": 1.85}, "bader_charge_e": -0.98, "bader_charges_e": {"Ru1": 0.41, "C2": -0.26, "C5": -0.09, "C6": 0.02, "C10": -0.09, "C11": -0.28, "C14": -0.0, "O18": -0.81}, "work_function_eV": {"clean": 5.3, "with_it": 4.27}, "d_band_centre_of_the_bonded_atoms_when_clean_eV": -1.46, "largest_move_of_a_slab_atom_Å": 0.18, "wavenumbers_cm-1": "119i 98 99 124 127 155 165 178 197 253 262 295 308 358 376 398 403 446 467 508 574 614 639 666 848 897 916 952 965 977 993 1067 1115 1120 1216 1251 1295 1339 1345 1375 1380 1416 1428 1459 2455 2610 2783 2874 2886 2889 2953 2969 3002 3006", "structure_Å": "Ru1 0.00 0.00 1.77; C2 -2.66 -4.93 1.84; H3 -3.81 -4.98 1.97; H4 -2.32 -5.73 2.51; C5 -2.20 -3.53 2.12; C6 -3.02 -2.74 3.12; H7 -4.10 -2.87 2.92; H8 -2.82 -3.09 4.15; H9 -2.82 -1.66 3.07; C10 -0.71 -3.40 2.17; C11 0.04 -4.65 1.89; H12 -0.36 -5.57 2.34; H13 1.12 -4.59 2.16; C14 -0.10 -2.45 3.17; H15 0.99 -2.35 3.03; H16 -0.29 -2.78 4.21; H17 -0.61 -1.44 3.13; O18 0.09 1.82 2.08; Ru(s) 1.49 -0.64 0.05; Ru(s) -0.01 1.93 0.10; Ru(s) -1.51 -0.60 0.04; Ru(s) -4.05 -5.22 0.01; Ru(s) -1.39 -5.30 0.05; Ru(s) -2.69 -2.87 0.04; Ru(s) -0.04 -2.91 0.07; Ru(s) 1.37 -5.25 0.03"}}, "run_times": ["a search for a fragment's poses with the learned potential PET-MAD (82 atoms): 254 s on 16 vCPUs (AMD EPYC).", "a search for a step's saddles with the learned potential PET-MAD, 2 runs (82 atoms): 1,491 to 2,706 s each on 16 vCPUs (AMD EPYC).", "rev-vdW-DF2 search for a saddle and its ends in our DFT code, with the learned potential PET-MAD choosing the steps, 2 runs (82 atoms): 290 to 614 s each on 16 vCPUs (AMD EPYC).", "rev-vdW-DF2 relaxation of a slab in our DFT code (64 atoms): 29 s on 16 vCPUs (AMD EPYC).", "rev-vdW-DF2 single point on a slab in our DFT code, with a search for lower electronic states, 3 runs (64 to 82 atoms): 18 to 319 s each on 16 vCPUs (AMD EPYC).", "r²SCAN+rVV10 single point on a slab in our DFT code, with a search for lower electronic states, 2 runs (64 to 82 atoms): 115 to 141 s each on 16 vCPUs (AMD EPYC).", "optB88-vdW single point on a slab in our DFT code, with a search for lower electronic states, 2 runs (64 to 82 atoms): 35 to 52 s each on 16 vCPUs (AMD EPYC).", "RPBE single point on a slab in our DFT code, with a search for lower electronic states, 2 runs (64 to 82 atoms): 31 to 40 s each on 16 vCPUs (AMD EPYC).", "searches for saddles and their ends with a learned potential, and not DFT (82 atoms): 20 s on one shared H100.", "rev-vdW-DF2 force constants of an adsorbate by finite differences in our DFT code, 3 runs (82 atoms): 434 to 505 s each on 16 vCPUs (AMD EPYC)."]}